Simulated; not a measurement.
{"formula": "Co3Sn4", "space_group": "R-3m", "property": "Bader charges", "method": {"name": "r²SCAN, with Bader's analysis of the density", "program": "our DFT code", "known_error": "In our tests on over 100 crystals, our DFT code's and VASP's mean charges of an element differed by 0.01 e in the median, and by about 0.3 e at most, in perchlorates, where our DFT code's match a calculation with all the electrons."}, "notes": ["Sites are numbered by element in the order of the structure's list, and are given only where an element's atoms differ by 0.05 e or more.", "A Bader charge is not an oxidation state: in a salt it's usually smaller, and in an alloy it also counts how the atoms share the space.", "Our own script averages the atoms' charges, and gives any maximum of the density on a bond between two like atoms of a non-metal or metalloid to those atoms.", "Electrons between the atoms, as in an electride, count as an atom's unless the density has a maximum there.", "The values leave out spin–orbit coupling.", "The remaining notes are on the crystal's structure and ground state.", "r²SCAN puts the magnetic metals Cr, Fe and Co too low in energy beside many of their compounds, so one that has been made can seem unstable, most of all where that element is among its competing phases. r²SCAN puts grey tin, the reference for Sn, about 0.1 eV per atom too far below white tin, the metal (against the real difference in Mehl et al., arXiv:2010.07168). So a metal's formation energy can be about 0.1 eV too high for each Sn atom, as our fit to measured intermetallics also finds, with a wide scatter. That changes its energy above the hull only where elemental Sn is a competing phase.", "r²SCAN can give a metal moments that are too large, or that the real one lacks, and can choose the wrong order."], "caution": "The crystal's structure or ground state is in some doubt; see the notes after the results.", "structure": {"cell": {"a": 4.158, "c": 25.814}, "sites": [["Co", "3a", 0, 0, 0], ["Co", "6c", 0, 0, 0.0916], ["Sn", "6c", 0, 0, 0.2006], ["Sn", "6c", 0, 0, 0.3801]], "relaxed_in": "r²SCAN", "starting_structure": "a calculated one from the Alexandria database"}, "values": {"mean_charges_e": {"Co": -0.34, "Sn": 0.26}, "charges_of_unlike_sites_e": {"Co1": -0.24, "Co2": -0.39, "Sn1": 0.19, "Sn2": 0.32}, "mean_basin_volumes_Å3": {"Co": 14.4, "Sn": 21.4}}, "ground_state": {"method": "r²SCAN", "program": "our DFT code", "energy_above_hull_meV_per_atom": 91, "magnetic_order": "antiferromagnetic"}, "notes_on_the_results": {"notes": ["The remaining notes are on the crystal's structure and ground state.", "Another structure of this formula, one built by analogy with a form of Ni₃Sn₄, in space group C2/m, lies 20 meV per atom below the crystal."]}, "run_times": {"this_property": ["Our DFT code, r²SCAN single point with Bader charges (14 atoms, 361 k-points, spin-polarised): 38 s on 16 vCPUs (AMD EPYC)."]}}